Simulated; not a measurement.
{"formula": "AgBiP2Se6", "space_group": "R-3", "property": "point defect", "of": {"defect": "Bi vacancy"}, "method": {"name": "r²SCAN+rVV10 supercell at one k-point, searched from several starting structures in PBEsol, corrected for its size, and set against HSE06's band edges", "program": "VASP 6.6.1, with our DFT code for the band edges and the permittivity, and pydefect 0.10.1 for the correction", "known_error": "This sort of defect wasn't checked systematically, but donors' levels deeper than 0.1 eV were 0.4 eV from measured ones on average, and anion vacancies' 0.6 eV; formation energies were 0.5 eV off for Schottky and Frenkel pairs, nearly all in halides, and a like calculation of neutral oxygen vacancies was 0.8 eV off."}, "notes": ["Charges from +3 to −5 were calculated, in a supercell of 60 atoms whose images lie 11.5 Å apart. There, at one mean-value k-point, away from Γ, VASP relaxed 80 defect structures with PBEsol, and then, with r²SCAN+rVV10, the best at each charge that the defect held. A relaxation stops, often at its first step in the second functional, once it is predicted to gain under 4 meV more in the first or 8 meV in the second, and that gain is counted. One that runs out of steps may have up to 50 meV left. The size correction (after Kumagai and Oba) uses a static permittivity taken as 8 to 25 by axis. In our DFT code's perturbation theory with r²SCAN a polar vibration is too near zero in frequency to fix the permittivity, and that vibration is taken as real and very soft.", "The remaining notes are on the crystal's structure and ground state.", "r²SCAN+rVV10 puts Cu's and Ag's filled d levels too high, so such a compound's gap is typically 0.6 to 1.1 eV too narrow, and can close.", "With spin–orbit coupling a gap in r²SCAN+rVV10 is usually too narrow, so it needn't be nearer the real one than the gap without."], "caution": "Some of these results are doubtful; see the notes after them.", "structure": {"cell": {"a": 6.665, "c": 40.044}, "sites": [["Ag", "6c", 0, 0, 0.0932], ["Bi", "6c", 0, 0, 0.4125], ["P", "6c", 0, 0, 0.2223], ["P", "6c", 0, 0, 0.2789], ["Se", "18f", 0.0009, 0.3746, 0.6274], ["Se", "18f", 0.0113, 0.6475, 0.8716]], "relaxed_in": "r²SCAN+rVV10", "starting_structure": "a measured one from the Crystallography Open Database"}, "values": {"stable_charges": null, "transition_levels": null, "formation_energy_with_fermi_level_at_valence_band_top_eV": null, "formation_energy_with_fermi_level_in_mid_gap_eV": null}, "ground_state": {"method": "r²SCAN+rVV10", "program": "our DFT code", "energy_above_hull_meV_per_atom": 0, "magnetic_order": "none"}, "notes_on_the_results": {"notes": ["The band edges are HSE06's, by our DFT code, 2.0 eV apart. Aligned by the mean electrostatic potential, HSE06's valence-band top lies 0.21 eV below r²SCAN+rVV10's, and its conduction-band bottom 0.20 eV above r²SCAN+rVV10's, whose gap is 1.62 eV with the supercell's settings. These values leave out spin–orbit coupling, which narrows the ground state's gap by 0.36 eV. Unless it is said below, a deep level stays put while those edges move, so its depth changes by that edge's shift.", "The defect's levels aren't settled, since at a charge of +3 and −5 the whole cell rearranged. Started from the same rearrangement, the perfect supercell gains nothing that matters in PBEsol, so the rearrangement is the defect's own, and reaches too far for this cell.", "The study goes on without counting those runs of the defect, so none of the numbers below is settled. That leaves no calculated state at a charge of −5, though one there may be stable. It may lie far lower, so any formation energy below may be far too high, and any charge beyond those that were calculated is a guess. As the Fermi level rises through the gap, the defect's charge goes from +1 to −1, then −2, then −3, then −4. (+1/−1) isn't settled: at a charge of 0, its hole might trap itself in so polar a crystal, and no distortion that would trap it was calculated. Whatever that state's energy, the charges +1 and −1 cross 0.29 eV above the valence-band top and 1.76 eV below the conduction-band bottom, so the acceptor level is at least that deep. The charge of +1 may not be stable at all, since the state at a charge of 0 may lie lower. (−1/−2) isn't settled: it comes out 0.70 eV above the valence-band top and 1.34 eV below the conduction-band bottom, but would move towards the trapped hole's level by as much as that one is too deep. The crossing (−1/−3) doesn't depend on that, and lies 0.89 eV above the valence-band top. (−2/−3) lies 1.07 eV above the valence-band top and 0.97 eV below the conduction-band bottom: its hole traps itself on and around one Ag (one with 6 Se neighbours). That comes from the closed shell's own orbital, counted from the band edge, which avoids the self-interaction that spreads such a carrier. This level moves with that edge, so HSE06's shift is no part of its depth. In our tests a carrier that spreads this far over its neighbours came out 0.2 to 0.3 eV too deep in a cell of the usual size. (−3/−4) lies 1.42 eV above the valence-band top and 0.62 eV below the conduction-band bottom.", "At a charge of −4, with one unpaired electron and 70% of the atoms' spin on three Se and one P, its 6 nearest Se (at first 2.96 Å away) move by up to 0.1 Å outwards and 0.2 Å inwards. At a charge of −3, its 6 nearest Se (at first 2.96 Å away) move about 0.05 Å inwards. At a charge of −1, one Ag atom nearby moves 1.9 Å towards the site, and then has 4 Se at 2.55 to 2.71 Å. At a charge of +1, one Se atom nearby moves 3.3 Å, into the empty site, and then has 5 Se at 2.50 to 2.93 Å. At a charge of −2 the defect has the trapped hole. 31% of its orbital is on one Ag, with 45% in all on four Se nearby. The Ag's 6 bonds to Se, of 2.70 to 3.03 Å, change by between −0.34 and +0.20 Å. The Ag moves 0.33 Å relative to those neighbours.", "Formation energy, not settled: 0.26 eV with the Fermi level in mid-gap (1.03 eV at the valence-band top and −3.38 eV at the conduction-band bottom), under the conditions of growth that favour the defect most, with a chemical potential, counted from the element at 0 K, of −1.63 eV for Bi, in equilibrium with solid Ag₂PSe₃ from the Materials Project, solid P₂Se₇ (structure by analogy) and solid P₂Se₃ (structure by analogy). Under the conditions that favour it least, it costs 0.91 eV more. Where the energy is below zero, the defect would form until it had moved the Fermi level.", "At a charge of −2 the defect can capture an electron from the conduction-band bottom, which frees 0.97 eV. Its luminescence isn't settled, since its levels aren't, so these numbers are only for information. The atoms then move, by 9.5 amu^½ Å in mass-weighted distance, and give 0.39 eV to phonons, so the emission peaks at 0.59 eV. Of that relaxation, 0.15 eV is the correction for the cell's size, mostly for the ions' polarisation beyond it. The motion and its forces are only those within the cell. By the forces that set off that motion, the phonons' mean energy is 25 meV, and so the Huang–Rhys factor is 16. That makes the band 0.23 eV wide at half its height in the cold, and 0.35 eV at 300 K. The two states' parabolas cross 0.22 eV up, which is the classical barrier to capture without light. Any error in HSE06's gap passes into these energies.", "At a charge of +3, −3 and −5 at least one starting structure didn't settle, or rearranged the whole cell, and is left out. At the higher charges, the vacancy's holes can bond the anions around it in many ways. So further starting structures brought those anions together, or moved one towards the empty site. The most promising new structures, if any, were also relaxed in r²SCAN+rVV10, and count where it finds them clearly lower. A still lower one isn't ruled out.", "These further numbers aren't settled. A state at a charge of 0 isn't counted, since a carrier might trap itself more deeply. A state at a charge of −5 isn't counted, since the whole cell rearranged. If they are counted, then by r²SCAN+rVV10's own states, at +3, +2, +1, 0, −1, −2, −3, −4 and −5, without the trapped one, the metastable (0/−1) lies 0.28 eV above the valence-band top, and (−3/−5) lies 0.84 eV below the conduction-band bottom.", "At a charge of +1 it has in effect become Se on Bi's site beside a vacancy of Se. No barrier to that change was calculated, so a plain vacancy may persist, with other levels. Only the nearest neighbours are listed, so longer bonds may be left out.", "The remaining notes are on the crystal's structure and ground state.", "The ground state's band edges weren't searched for again with spin–orbit coupling, so its gap with that may be too wide."]}, "run_times": {"this_property": ["Our DFT code, r²SCAN single point (20 atoms, 25 k-points): 11 s on 4 vCPUs (AMD EPYC).", "Our DFT code, r²SCAN single point (20 atoms, 98 k-points): 10 s on 16 vCPUs (AMD EPYC).", "Our DFT code, r²SCAN single point with band energies, 3 runs (20 atoms, 25 k-points): from 8 s (bands at 19 k-points) to 10 s (bands at 41 k-points) on 16 vCPUs (AMD EPYC), summing to 27 s.", "Our DFT code, r²SCAN single point with band energies (20 atoms, 49 k-points, bands at 4 k-points): 20 s on 4 vCPUs (AMD EPYC).", "Our DFT code, HSE06 single point with band energies (20 atoms, 25 k-points, bands at 3 k-points): 3.7 min on 16 vCPUs (AMD EPYC).", "Our DFT code, r²SCAN DFPT Γ-point phonons, permittivity and Born charges with their ground state (20 atoms, 32 k-points, further k-points of its own for the field's response): 3.4 min on 16 vCPUs (AMD EPYC).", "pydefect, finite-size charge corrections, 109 runs: 2 to 7 s each on 4 vCPUs, summing to 5.6 min.", "Its runs, timed or not, include those on the perfect crystal, and any on an element, but not those behind its hull of competing phases."]}}